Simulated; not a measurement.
{"title": "Selective deposition: RuO₄ [ruthenium tetroxide] on a layer of the inhibitor MeSO₃H [methanesulfonic acid] on amorphous SiO₂ with 4.1 OH per nm²", "layer": {"each_molecule_binds_by": "MeSO₃H + OH* → CH₃SO₃* + H₂O", "molecules_in_the_full_cell": 5, "molecules_per_nm2": 3.4, "note": "The layer is taken as given here, whether or not it would form and last at a process's temperature."}, "notation": "A star marks what is bound to the surface, and an inhibitor's group is written as its formula in square brackets.", "series": [{"series": "Selective deposition: RuO₄ [ruthenium tetroxide] on a layer of MeSO₃H [methanesulfonic acid] on each surface", "what_changes": "the surface"}, {"series": "Selective deposition: each precursor on a layer of MeSO₃H [methanesulfonic acid] on amorphous SiO₂ with 4.1 OH per nm²", "what_changes": "the precursor"}, {"series": "Selective deposition: RuO₄ [ruthenium tetroxide] on a layer of each inhibitor on amorphous SiO₂ with 4.1 OH per nm²", "what_changes": "the inhibitor"}], "method": {"slab": "The slab was cut from a glass that the learned potential PET-MAD-S 1.6 quenched from the melt, and that r²SCAN+rVV10 relaxed to zero stress. Its lower part is held, and the cut bonds there are capped with H or OH. That potential chose which silanols to condense, and annealed the top, and r²SCAN+rVV10 then chose among several forms. Learned potentials proposed the layer's packing. For this record DFT relaxed all but the 34 held atoms of the slab's 131 (Si₂₉C₅H₂₂S₅O₇₀), in a periodic cell of 12.05 by 12.04 Å at 91° (1.45 nm²) that is 27.5 Å high. Those atoms and that height are the full layer's.", "dft": "Plane-wave PAW DFT, with a cutoff of 540 eV (around which the plane waves fade out), the Γ point alone, Gaussian smearing of 0.01 eV and a dipole correction. Each gas is one molecule in a box, at the same cutoff. Structures were converged on r²SCAN+rVV10's own forces, to 0.05 eV/Å, or at worst 0.1, unless a doubt says otherwise, by our optimiser, in which a learned potential only chooses the next point. Each energy is then a single point with a search for lower electronic states, magnetic ones included. The values in HSE06-D3(BJ), optB88-vdW, rev-vdW-DF2 and ωB97M-V are such single points on r²SCAN+rVV10's structures, and not those methods' own minima or saddles.", "search": "The structures were proposed by the potential PET-MAD (PET-MAD-S 1.6, learned from r²SCAN without spin), with D3(BJ) added. For binding, the whole precursor was dropped on the layer from up to 32 starts, and the lowest were briefly annealed with the layer. A reaction's own start counts as bound too, unless the potential's way in to it has a hump that would hinder it. A lower start behind such a hump is noted, or listed as a reaction if it binds by over 1.8 eV. Each search's energies count from the lowest, in DFT, of a few forms of the layer alone, among them any lower one that it had itself made. These reactions were searched, unless a note says otherwise: the sort that is fastest on the clean face and up to two others, at the roomiest places that the layer leaves, and the likeliest of a few sorts of attack on the inhibitor. For each, the precursor was lowered into the layer from up to 32 starts, held with its bonds half made, and annealed. The lowest structures were climbed to saddles, or scanned along those bonds. Where the top was low, the precursor was also drawn back out by stages, to look for a higher point on its way in. DFT then converged the best path's top and its products, but didn't follow the path between them. A saddle has a negative curvature in DFT along the reacting bonds, and may have soft unstable motions besides. Where none was reached, the top is a structure that springs held, without the springs' energy, which can lie above or below the true saddle. Where the way in has a top too, the values are for the one whose free energy at 500 K is estimated to be higher, and each rate takes whichever is higher by its own method and temperature. A second learned potential also annealed some of the best structures, and its structure is used where DFT found that clearly lower. A lower pose or path, or another reaction altogether, may exist.", "states": "All of these are r²SCAN+rVV10's, unless a key names another method. An atom's number is its place in the cell, and a bonded neighbour is any atom within about 1.3 times the sum of the covalent radii, which at a saddle can be a mere contact. Energies count from the surface before the step, with any arriving gas far away. Atoms' moments are Hirshfeld's. A slab's gap and edges are those of the whole thin slab at its k-points, surface states and underside included, so they aren't the material's own. The dipole is the whole cell's, and is positive where its positive end is on top. The room above a site is the mean distance to the inhibitors' nearest heavy atom from points 1.5, 3 and 4.5 Å above it, each counted up to 6 Å. Positions are those of the precursor and the atoms that hold it, with the vacuum along +z.", "rates": "Rates are by transition-state theory, from each named method's energies on r²SCAN+rVV10's structures, with a value for each temperature. The spread is the range of the methods' logarithms. rev-vdW-DF2 and optB88-vdW are close kin, so their agreement shows little. Gases are ideal, with their translation, rigid rotation, symmetry number and spin. Calculated vibrations are r²SCAN+rVV10's harmonic ones, of the whole molecule and of the surface's light atoms that it engages. A small imaginary one counts as real, and any under 50 cm⁻¹ is raised to that. Vibrations from the clean face are r²SCAN+rVV10's harmonic ones for the same sort of state without the inhibitor, so they leave out any entropy that crowding takes. Estimated vibrations come from a rule of ours, which turns a gas's rigid motions into soft vibrations and is fitted to calculated ones, so their prefactors are only typical ones. On 919 calculated states, most of them outside that fit, it misses the free energy's thermal part by 12% on average (about 13-fold in a rate at 280 °C), and by far more with bulky ligands, so it's shifted to match a like calculated state where there is one. Every site is taken to cover 0.2 nm², to match the calculated one, to ignore its neighbours and to trap each molecule that strikes it while it's empty. Desorption follows from that by detailed balance. “At once” marks a constant over kT/h, about 10¹³ s⁻¹, where this theory fails and no spread is given. A reaction's rate is how fast an unreacted site is converted for good, if that were its only reaction. A product can fall back until its by-product leaves, or until a further step uses it up, which is assumed to take a second. Only the time that a site spends unreacted is counted, so a rate can exceed that step's. The rate includes the wait for a molecule, so it can't exceed the collisions, and methods that all reach that limit may still differ on the barrier. Tunnelling, other conformers and a weakly bound molecule's free gliding are left out, so the spread isn't the whole error. These are single steps on an ideal face, and not rates of growth."}, "known_errors": ["This method's transition states missed our check against measurements: r²SCAN+rVV10 put 18 of 19, mostly of small molecules on silicon and metals, lower against the gas than experiments do, and was off by 0.38 eV on average (76% of their mean size, or 3.7 decades in a rate at 250 °C), and rev-vdW-DF2 by 0.30 eV (59%). A second check judged r²SCAN+rVV10's mean errors by pass marks that we fixed beforehand. Its measurements are mostly of small molecules, and its desorptions mostly of weakly bound ones, near 200 K. The 55 free-energy barriers to desorption from metals were 22% off, mostly too high, which passes, but is no better than guessing one value for all (rev-vdW-DF2 was 30% off, mostly too low, and misses). Without Au and Ag r²SCAN+rVV10's error is 32%, which would miss. The 31 on bare oxides and graphite were 18% off, which passes (rev-vdW-DF2 was 29% off, and misses). The 20 prefactors of desorption were 1.5 decades off, mostly too high, which only just passes, but is no better than guessing one value for all. The 16 free-energy barriers to a first reaction on metals were 26% off, mostly too low, which misses (rev-vdW-DF2 was 26% off, mostly too low, and misses). The 14 free-energy barriers to a layer's decomposition on metals were 51% off, mostly too high, which misses, and is no better than guessing one value for all (rev-vdW-DF2 was 50% off, and misses). The worst was four times too high, in a perfect layer that left its fragments no free site, and 3 more layers gave no value. The 10 chances that a precursor reacts at a collision were 4.2 decades off, too high in 8, which misses, and is no better than guessing one value for all (rev-vdW-DF2 was 4.0 decades off, too high in 8, and misses). About half of those references are our estimates from the dose that saturates a face, whereas the calculation is for its best site. The 12 chances that H₂ or CH₄ reacts at a collision with a metal were 1.6 decades off, too high in 12, which passes (rev-vdW-DF2 was 1.0 decades off, too high in 10, and passes). The 43 full layers' densities were 27% off, which misses. On metals the outcome was right for 42 of 43 molecules that react on heating, and 18 of 27 that leave whole, which misses. Another 5 of its slowest cases hadn't ended. No rate was checked for a precursor of Mo, Ru or Hf, on a native oxide, or for any precursor on a layer.", "The layer is one packing in a small periodic cell, on an ideal slab, and a missing molecule repeats in every cell. A real layer has a range of gaps, and boundaries and dirt, and can spread aside to make room. A co-reactant can also change it, as by hydrolysing a silane's remaining ligands. So these numbers don't say whether a real film grows. No barrier in a layer has been checked against a measurement.", "Forty cases on layers were searched again, from another seed and with twice the effort. In r²SCAN+rVV10, 76 bound states moved by 0.06 eV on average (5% of the binding), and three were lower by 0.2 to 0.9 eV. 126 reactions' tops moved by 0.15 eV (13% of their mean distance from the gas's level): 12 were lower by 0.2 to 1.3 eV, and 14 higher by 0.2 to 1.0. So the fastest rate at 250 °C moved over a hundredfold on 17 of 75 faces. Both searches share their potentials and their rules for sites, and can miss the same path.", "Outside the rates, energies are electronic ones, extrapolated to no smearing, with no zero-point, thermal or entropy terms and no spin–orbit coupling. They hold for this slab and coverage, and the slab's size wasn't varied for this case.", "These are calculated steps on ideal slabs, and no forecast of whether or where a film grows, even where the methods agree. A rule that we built on such steps called 22 of 50 published cases of selective deposition rightly (44%), where always saying “no selectivity” gets 25.", "The SiO₂ slab isn't in its lowest form. The values here count from the slab as it was prepared, unless they say otherwise."], "doubts": ["This is one patch of 1.5 nm² of one glass, whose sites differ from each other and from other patches'. It has strained small rings, and hollows about 5 Å deep."], "on_the_full_layer": {"the_layer_alone": {"room_above_the_roomiest_site_Å": 3.4, "gap_eV": {"r²SCAN+rVV10": 5.82, "HSE06-D3(BJ)": 6.9}, "band_edges_from_the_vacuum_eV": {"r²SCAN+rVV10": {"highest_filled": -7.48, "lowest_empty": -1.67}, "HSE06-D3(BJ)": {"highest_filled": -8.35, "lowest_empty": -1.44}}, "dipole_e_Å": -0.34}, "binding": {"value": {"quantity": "adsorption energy of the whole precursor, which is negative where it binds", "eV": {"r²SCAN+rVV10": -0.56, "HSE06-D3(BJ)": -0.57, "optB88-vdW": -0.59, "rev-vdW-DF2": -0.4}, "agreement": "The slab's 4 methods with dispersion agree on the sign, and span 0.19 eV, or 34% of r²SCAN+rVV10's value."}, "held_by": "no bond or hydrogen bond, going by distances", "shortest_distances_Å": {"its O to the face's Si": 3.1}, "height_of_its_Ru_above_the_undisturbed_layer's_highest_heavy_atom_Å": -0.2, "bader_charge_of_the_bound_molecule_e": -0.02}, "reactions": [{"sort": "addition of the face's O–H to its oxo ligand", "equation": "O–H* + RuO₄ → O–RuO₃(OH)*", "outcome": "DFT converged a saddle, which in the learned potential leads from the whole precursor to the products. On the way in between the inhibitors, the potential found no hump that lay above both its own top of the reaction and a level 1.1 eV under the gas.", "values": [{"quantity": "energy of the saddle, from the layer and the gas apart", "eV": {"r²SCAN+rVV10": 1.43, "HSE06-D3(BJ)": 1.7, "optB88-vdW": 1.36, "rev-vdW-DF2": 1.61}, "agreement": "The slab's 4 methods with dispersion agree on the sign, and span 0.34 eV, or 24% of r²SCAN+rVV10's value."}, {"quantity": "barrier, from the bound precursor to the saddle", "eV": {"r²SCAN+rVV10": 1.99, "HSE06-D3(BJ)": 2.28, "optB88-vdW": 1.95, "rev-vdW-DF2": 2.01}, "agreement": "The slab's 4 methods with dispersion span 0.33 eV, or 17% of r²SCAN+rVV10's value."}, {"quantity": "that top less the same reaction's on the clean face, each from its own reactants apart, in its own cell and at its own best site, which needn't be the same one", "eV": {"r²SCAN+rVV10": 0.8, "HSE06-D3(BJ)": 0.9, "optB88-vdW": 0.83, "rev-vdW-DF2": 0.9}, "agreement": "The slab's 4 methods with dispersion agree on the sign, and span 0.10 eV, or 12% of r²SCAN+rVV10's value."}, {"quantity": "reaction energy with all the products on the surface, from the layer and the gas apart", "eV": {"r²SCAN+rVV10": 1.32, "HSE06-D3(BJ)": 1.61, "optB88-vdW": 1.29, "rev-vdW-DF2": 1.56}, "agreement": "The slab's 4 methods with dispersion agree on the sign, and span 0.32 eV, or 24% of r²SCAN+rVV10's value."}], "states": [{"state": "the reaction's top", "energy_eV": 1.43, "lengths_Å": {"H91–O133": 1.05, "Ru132–O90": 2.43, "O90–H91": 1.45}, "height_of_its_Ru_above_the_undisturbed_layer's_highest_heavy_atom_Å": -0.7, "bonded_neighbours_Å": {"O90": "Si72 1.59", "H91": "O133 1.05", "Ru132": "O134 1.66, O136 1.68, O135 1.68, O133 1.81", "O133": "H91 1.05, Ru132 1.81"}, "bader_charges_e": {"O90": -1.48, "H91": 0.66, "Ru132": 2.41, "O133": -0.88}, "gap_eV": {"r²SCAN+rVV10": 1.1, "HSE06-D3(BJ)": 2.0}, "dipole_e_Å": -0.34}, {"state": "the products on the surface", "energy_eV": 1.32, "lengths_Å": {"H91–O133": 0.97, "Ru132–O90": 2.12, "O90–H91": 1.96}, "height_of_its_Ru_above_the_undisturbed_layer's_highest_heavy_atom_Å": -0.9, "bonded_neighbours_Å": {"O90": "Si72 1.61, Ru132 2.12", "H91": "O133 0.97", "Ru132": "O134 1.66, O136 1.68, O135 1.69, O133 1.88, O90 2.12", "O133": "H91 0.97, Ru132 1.88"}, "bader_charges_e": {"O90": -1.41, "H91": 0.62, "Ru132": 2.44, "O133": -0.93}, "gap_eV": {"r²SCAN+rVV10": 1.32, "HSE06-D3(BJ)": 2.43}, "dipole_e_Å": -0.48}]}, {"sort": "an attack at a C–H bond of the inhibitor's, whose carbon is bonded to S", "equation": "[CH₂O₃S]H* + RuO₄ → [CH₂O₃S]ORuO₂(OH)*", "outcome": "DFT converged a saddle. On the way in between the inhibitors, the potential found no hump that lay above both its own top of the reaction and a level 1.1 eV under the gas.", "doubts": ["Some of these results are doubtful; see the notes after them."], "values": [{"quantity": "energy of the saddle, from the layer and the gas apart", "eV": {"r²SCAN+rVV10": 0.89, "HSE06-D3(BJ)": 0.89, "optB88-vdW": 0.87, "rev-vdW-DF2": 1.0}, "agreement": "The slab's 4 methods with dispersion agree on the sign, and span 0.13 eV, or 15% of r²SCAN+rVV10's value."}, {"quantity": "barrier, from the bound precursor to the saddle", "eV": {"r²SCAN+rVV10": 1.45, "HSE06-D3(BJ)": 1.46, "optB88-vdW": 1.46, "rev-vdW-DF2": 1.39}, "agreement": "The slab's 4 methods with dispersion span 0.07 eV, or 5% of r²SCAN+rVV10's value."}, {"quantity": "reaction energy with all the products on the surface, from the layer and the gas apart", "eV": {"r²SCAN+rVV10": -1.2, "HSE06-D3(BJ)": -1.91, "optB88-vdW": -1.01, "rev-vdW-DF2": -0.83}, "agreement": "The slab's 4 methods with dispersion agree on the sign, and span 1.08 eV, or 90% of r²SCAN+rVV10's value."}], "states": [{"state": "the reaction's top", "energy_eV": 0.89, "lengths_Å": {"H107–O133": 1.09, "C100–O134": 2.26, "C100–H107": 1.52}, "height_of_its_Ru_above_the_undisturbed_layer's_highest_heavy_atom_Å": -0.2, "bonded_neighbours_Å": {"C100": "H105 1.08, H106 1.09, S101 1.73", "H107": "O133 1.09", "O133": "H107 1.09, Ru132 1.79", "O134": "Ru132 1.73"}, "bader_charges_e": {"C100": -0.24, "H107": 0.48, "O133": -0.81, "O134": -0.62}, "gap_eV": {"r²SCAN+rVV10": 1.98, "HSE06-D3(BJ)": 2.91}, "dipole_e_Å": -0.5}, {"state": "the products on the surface", "energy_eV": -1.2, "lengths_Å": {"H107–O133": 0.97, "C100–O134": 1.39, "C100–H107": 2.64}, "height_of_its_Ru_above_the_undisturbed_layer's_highest_heavy_atom_Å": -0.3, "bonded_neighbours_Å": {"C100": "H105 1.09, H106 1.10, O134 1.39, S101 1.82", "H107": "O133 0.97", "O133": "H107 0.97, Ru132 1.87", "O134": "C100 1.39, Ru132 1.93"}, "bader_charges_e": {"C100": 0.51, "H107": 0.6, "O133": -0.97, "O134": -1.02}, "gap_eV": {"r²SCAN+rVV10": 1.53, "HSE06-D3(BJ)": 2.97}, "dipole_e_Å": -0.74}], "positions_Å": {"the reaction's top": "C100 12.77 4.23 17.90; S101 11.30 4.86 17.23; H105 13.22 3.51 17.23; H106 12.57 3.80 18.88; H107 13.23 5.48 18.63; Ru132 15.29 6.36 18.31; O133 13.73 6.28 19.18; O134 14.76 5.10 17.25; O135 15.32 7.88 17.59; O136 16.42 5.86 19.46"}, "notes_on_the_results": {"doubts": ["Its saddle wasn't followed down to the reactants and the products."]}}], "rates": {"celsius": [150, 250, 350], "gas_pressure_Pa": 10, "log10_collisions_with_a_site_per_second": [4.3, 4.3, 4.2], "the_whole_molecule": {"vibrations": "estimated", "entropy_of_adsorption_J_per_mol_K_at_250_C_and_1_bar": -141, "desorption": {"log10_prefactor_per_second_at_250_C": 15.4, "arrhenius_activation_energy_eV_at_250_C": {"r²SCAN+rVV10": 0.44, "rev-vdW-DF2": 0.28, "optB88-vdW": 0.48, "HSE06-D3(BJ)": 0.46}, "log10_rate_constant_per_second": {"r²SCAN+rVV10": [10.1, 11.1, 11.8], "rev-vdW-DF2": [12.0, 12.7, 13.1], "optB88-vdW": [9.7, 10.8, 11.5], "HSE06-D3(BJ)": [9.9, 11.0, 11.7], "spread": [2.3, 1.9, 1.6]}}, "log10_share_of_sites_taken_if_it_did_not_react": {"r²SCAN+rVV10": [-5.8, -6.9, -7.6], "rev-vdW-DF2": [-7.7, -8.4, -8.9], "optB88-vdW": [-5.4, -6.6, -7.3], "HSE06-D3(BJ)": [-5.6, -6.7, -7.5], "spread": [2.3, 1.8, 1.6]}}, "reactions": [{"equation": "O–H* + RuO₄ → O–RuO₃(OH)*", "note": "By r²SCAN+rVV10 at 150 °C its product mostly falls back, so its rate rests on the assumed further step, and would be higher if that is quicker.", "vibrations": "from the clean face and estimated", "over_its_transition_state_from_the_bound_molecule": {"log10_prefactor_per_second_at_250_C": 11.2, "log10_rate_constant_per_second": {"r²SCAN+rVV10": [-10.7, -6.5, -3.7], "rev-vdW-DF2": [-10.9, -6.7, -3.8], "optB88-vdW": [-10.3, -6.1, -3.4], "HSE06-D3(BJ)": [-14.1, -9.3, -6.0], "spread": [3.8, 3.2, 2.6]}}, "log10_rate_per_site_per_second_if_it_were_the_only_reaction": {"r²SCAN+rVV10": [-28.8, -25.6, -23.4], "rev-vdW-DF2": [-31.7, -27.9, -25.4], "optB88-vdW": [-28.5, -25.3, -23.2], "HSE06-D3(BJ)": [-32.3, -28.4, -25.8], "spread": [3.8, 3.1, 2.6]}}, {"equation": "[CH₂O₃S]H* + RuO₄ → [CH₂O₃S]ORuO₂(OH)*, where the inhibitor's group is in square brackets", "vibrations": "calculated and estimated", "over_its_transition_state_from_the_bound_molecule": {"log10_prefactor_per_second_at_250_C": 11.5, "arrhenius_activation_energy_eV_at_250_C": {"r²SCAN+rVV10": 1.33, "rev-vdW-DF2": 1.28, "optB88-vdW": 1.34, "HSE06-D3(BJ)": 1.35}, "log10_rate_constant_per_second": {"r²SCAN+rVV10": [-4.4, -1.4, 0.7], "rev-vdW-DF2": [-3.8, -0.8, 1.1], "optB88-vdW": [-4.5, -1.4, 0.6], "HSE06-D3(BJ)": [-4.6, -1.5, 0.6], "spread": [0.8, 0.7, 0.5]}}, "log10_reverse_rate_constant_per_second": {"r²SCAN+rVV10": [-11.4, -6.9, -3.8], "rev-vdW-DF2": [-8.3, -4.4, -1.7], "optB88-vdW": [-8.9, -4.8, -2.1], "HSE06-D3(BJ)": [-19.9, -13.8, -9.6], "spread": [11.6, 9.4, 7.9]}, "log10_chance_that_a_colliding_molecule_reacts_before_it_leaves": {"r²SCAN+rVV10": [-14.5, -12.5, -11.1], "rev-vdW-DF2": [-15.8, -13.5, -12.0], "optB88-vdW": [-14.2, -12.3, -10.9], "HSE06-D3(BJ)": [-14.5, -12.5, -11.1], "spread": [1.6, 1.2, 1.1]}, "log10_rate_per_site_per_second_if_it_were_the_only_reaction": {"r²SCAN+rVV10": [-10.2, -8.2, -6.9], "rev-vdW-DF2": [-11.5, -9.3, -7.7], "optB88-vdW": [-9.9, -8.0, -6.7], "HSE06-D3(BJ)": [-10.2, -8.2, -6.9], "spread": [1.6, 1.3, 1.0]}}]}}, "on_the_layer_with_one_molecule_missing": {"doubts": ["Some of these results are doubtful; see the notes after them."], "the_layer_alone": {"room_above_the_roomiest_site_Å": 3.4, "gap_eV": {"r²SCAN+rVV10": 5.86, "HSE06-D3(BJ)": 6.96}, "band_edges_from_the_vacuum_eV": {"r²SCAN+rVV10": {"highest_filled": -7.66, "lowest_empty": -1.81}, "HSE06-D3(BJ)": {"highest_filled": -8.55, "lowest_empty": -1.59}}, "dipole_e_Å": -0.44}, "binding": {"value": {"quantity": "adsorption energy of the whole precursor, which is negative where it binds", "eV": {"r²SCAN+rVV10": -0.61, "HSE06-D3(BJ)": -0.63, "optB88-vdW": -0.67, "rev-vdW-DF2": -0.48, "ωB97M-V": -0.58}, "agreement": "The slab's 5 methods with dispersion agree on the sign, and span 0.19 eV, or 31% of r²SCAN+rVV10's value."}, "held_by": "no bond or hydrogen bond, going by distances", "shortest_distances_Å": {"its Ru to an inhibitor's O": 3.16}, "height_of_its_Ru_above_the_undisturbed_layer's_highest_heavy_atom_Å": -0.7, "bader_charge_of_the_bound_molecule_e": -0.02}, "reactions": [{"sort": "addition of the face's O–H to its oxo ligand", "equation": "O–H* + RuO₄ → O–RuO₃(OH)*", "outcome": "DFT converged a saddle, which in the learned potential leads from the whole precursor to the products. On the way in between the inhibitors, the potential found no hump that lay above both its own top of the reaction and a level 1.1 eV under the gas.", "values": [{"quantity": "energy of the saddle, from the layer and the gas apart", "eV": {"r²SCAN+rVV10": 0.85, "HSE06-D3(BJ)": 0.99, "optB88-vdW": 0.76, "rev-vdW-DF2": 0.96, "ωB97M-V": 1.08}, "agreement": "The slab's 5 methods with dispersion agree on the sign, and span 0.32 eV, or 38% of r²SCAN+rVV10's value."}, {"quantity": "barrier, from the bound precursor to the saddle", "eV": {"r²SCAN+rVV10": 1.46, "HSE06-D3(BJ)": 1.62, "optB88-vdW": 1.43, "rev-vdW-DF2": 1.44, "ωB97M-V": 1.66}, "agreement": "The slab's 5 methods with dispersion span 0.23 eV, or 16% of r²SCAN+rVV10's value."}, {"quantity": "that top less the same reaction's on the clean face, each from its own reactants apart, in its own cell and at its own best site, which needn't be the same one", "eV": {"r²SCAN+rVV10": 0.21, "HSE06-D3(BJ)": 0.18, "optB88-vdW": 0.23, "rev-vdW-DF2": 0.25, "ωB97M-V": 0.11}, "agreement": "The slab's 5 methods with dispersion agree on the sign, and span 0.14 eV, or 67% of r²SCAN+rVV10's value."}, {"quantity": "reaction energy with all the products on the surface, from the layer and the gas apart", "eV": {"r²SCAN+rVV10": 0.52, "HSE06-D3(BJ)": 0.73, "optB88-vdW": 0.51, "rev-vdW-DF2": 0.75, "ωB97M-V": 0.71}, "agreement": "The slab's 5 methods with dispersion agree on the sign, and span 0.24 eV, or 46% of r²SCAN+rVV10's value."}], "notes": ["HSE06-D3(BJ)'s values are less sure, since the program warned of the products on the surface (dispersion reference change).", "In ωB97M-V the atoms' moments differ much from r²SCAN+rVV10's in the products on the surface."], "states": [{"state": "the reaction's top", "energy_eV": 0.85, "lengths_Å": {"H91–O128": 1.09, "Ru126–O90": 2.27, "O90–H91": 1.37}, "height_of_its_Ru_above_the_undisturbed_layer's_highest_heavy_atom_Å": -1.4, "bonded_neighbours_Å": {"O90": "Si69 1.60, Ru126 2.27", "H91": "O128 1.09", "Ru126": "O127 1.67, O129 1.67, O130 1.68, O128 1.81, O90 2.27", "O128": "H91 1.09, Ru126 1.81"}, "bader_charges_e": {"O90": -1.45, "H91": 0.66, "Ru126": 2.44, "O128": -0.86}, "gap_eV": {"r²SCAN+rVV10": 1.46, "HSE06-D3(BJ)": 2.5}, "dipole_e_Å": -0.32}, {"state": "the products on the surface", "energy_eV": 0.52, "lengths_Å": {"H91–O128": 0.97, "Ru126–O90": 2.01, "O90–H91": 1.89}, "height_of_its_Ru_above_the_undisturbed_layer's_highest_heavy_atom_Å": -1.8, "bonded_neighbours_Å": {"O90": "Si69 1.60, Ru126 2.01", "H91": "O128 0.97", "Ru126": "O129 1.68, O130 1.68, O127 1.68, O128 1.92, O90 2.01", "O128": "H91 0.97, Ru126 1.92"}, "bader_charges_e": {"O90": -1.38, "H91": 0.62, "Ru126": 2.48, "O128": -0.96}, "gap_eV": {"r²SCAN+rVV10": 1.95, "HSE06-D3(BJ)": 3.09}, "dipole_e_Å": -0.5}]}, {"sort": "an attack at a C–H bond of the inhibitor's, whose carbon is bonded to S", "equation": "[CH₂O₃S]H* + RuO₄ → [CH₂O₃S]ORuO₂(OH)*", "outcome": "DFT converged a saddle. On the way in between the inhibitors, the potential found no hump that lay above both its own top of the reaction and a level 1.1 eV under the gas.", "doubts": ["Some of these results are doubtful; see the notes after them."], "values": [{"quantity": "energy of the saddle, from the layer and the gas apart", "eV": {"r²SCAN+rVV10": 0.85, "HSE06-D3(BJ)": 0.83, "optB88-vdW": 0.85, "rev-vdW-DF2": 0.97, "ωB97M-V": 0.92}, "agreement": "The slab's 5 methods with dispersion agree on the sign, and span 0.14 eV, or 16% of r²SCAN+rVV10's value."}, {"quantity": "barrier, from the bound precursor to the saddle", "eV": {"r²SCAN+rVV10": 1.47, "HSE06-D3(BJ)": 1.47, "optB88-vdW": 1.52, "rev-vdW-DF2": 1.45, "ωB97M-V": 1.51}, "agreement": "The slab's 5 methods with dispersion span 0.07 eV, or 5% of r²SCAN+rVV10's value."}, {"quantity": "reaction energy with all the products on the surface, from the layer and the gas apart", "eV": {"r²SCAN+rVV10": -0.83, "HSE06-D3(BJ)": -1.54, "optB88-vdW": -0.67, "rev-vdW-DF2": -0.51, "ωB97M-V": -2.04}, "agreement": "The slab's 5 methods with dispersion agree on the sign, and span 1.53 eV, or 184% of r²SCAN+rVV10's value."}], "states": [{"state": "the reaction's top", "energy_eV": 0.85, "lengths_Å": {"H101–O127": 1.07, "C94–O128": 2.14, "C94–H101": 1.6}, "height_of_its_Ru_above_the_undisturbed_layer's_highest_heavy_atom_Å": 0.0, "bonded_neighbours_Å": {"C94": "H99 1.08, H100 1.09, S95 1.76", "H101": "O127 1.07", "O127": "H101 1.07, Ru126 1.80", "O128": "Ru126 1.73"}, "bader_charges_e": {"C94": -0.2, "H101": 0.49, "O127": -0.86, "O128": -0.6}, "gap_eV": {"r²SCAN+rVV10": 1.94, "HSE06-D3(BJ)": 2.94}, "dipole_e_Å": -0.75}, {"state": "the products on the surface", "energy_eV": -0.83, "lengths_Å": {"H101–O127": 0.97, "C94–O128": 1.38, "C94–H101": 2.69}, "height_of_its_Ru_above_the_undisturbed_layer's_highest_heavy_atom_Å": 0.2, "bonded_neighbours_Å": {"C94": "H99 1.10, H100 1.10, O128 1.38, S95 1.85", "H101": "O127 0.97", "O127": "H101 0.97, Ru126 1.88", "O128": "C94 1.38, Ru126 1.91"}, "bader_charges_e": {"C94": 0.51, "H101": 0.58, "O127": -0.98, "O128": -0.98}, "gap_eV": {"r²SCAN+rVV10": 1.41, "HSE06-D3(BJ)": 2.86}, "dipole_e_Å": -0.91}], "positions_Å": {"the reaction's top": "C94 10.31 -1.36 17.21; S95 11.62 -0.25 16.79; H99 10.74 -2.05 17.92; H100 9.90 -1.84 16.32; H101 9.32 -0.12 17.39; Ru126 7.39 -0.56 18.48; O127 8.46 0.50 17.49; O128 8.64 -1.75 18.48; O129 7.19 0.03 20.04; O130 6.08 -1.19 17.64"}, "notes_on_the_results": {"doubts": ["Its saddle wasn't followed down to the reactants and the products."]}}], "rates": {"celsius": [150, 250, 350], "gas_pressure_Pa": 10, "log10_collisions_with_a_site_per_second": [4.3, 4.3, 4.2], "the_whole_molecule": {"vibrations": "estimated", "entropy_of_adsorption_J_per_mol_K_at_250_C_and_1_bar": -141, "desorption": {"log10_prefactor_per_second_at_250_C": 15.4, "arrhenius_activation_energy_eV_at_250_C": {"r²SCAN+rVV10": 0.5, "rev-vdW-DF2": 0.36, "optB88-vdW": 0.55, "HSE06-D3(BJ)": 0.52, "ωB97M-V": 0.47}, "log10_rate_constant_per_second": {"r²SCAN+rVV10": [9.4, 10.6, 11.3], "rev-vdW-DF2": [11.0, 11.9, 12.4], "optB88-vdW": [8.8, 10.1, 10.9], "HSE06-D3(BJ)": [9.2, 10.4, 11.2], "ωB97M-V": [9.8, 10.9, 11.6], "spread": [2.2, 1.8, 1.5]}}, "log10_share_of_sites_taken_if_it_did_not_react": {"r²SCAN+rVV10": [-5.1, -6.3, -7.1], "rev-vdW-DF2": [-6.7, -7.6, -8.2], "optB88-vdW": [-4.5, -5.8, -6.7], "HSE06-D3(BJ)": [-4.9, -6.1, -7.0], "ωB97M-V": [-5.5, -6.6, -7.4], "spread": [2.2, 1.8, 1.5]}}, "reactions": [{"equation": "O–H* + RuO₄ → O–RuO₃(OH)*", "note": "By r²SCAN+rVV10 at 150 °C its product mostly falls back, so its rate rests on the assumed further step, and would be higher if that is quicker.", "vibrations": "from the clean face and estimated", "over_its_transition_state_from_the_bound_molecule": {"log10_prefactor_per_second_at_250_C": 11.2, "log10_rate_constant_per_second": {"r²SCAN+rVV10": [-4.5, -1.5, 0.6], "rev-vdW-DF2": [-4.2, -1.2, 0.8], "optB88-vdW": [-4.1, -1.1, 0.8], "HSE06-D3(BJ)": [-6.3, -3.0, -0.7], "ωB97M-V": [-6.8, -3.4, -1.0], "spread": [2.7, 2.3, 1.8]}}, "log10_rate_per_site_per_second_if_it_were_the_only_reaction": {"r²SCAN+rVV10": [-19.2, -17.9, -16.9], "rev-vdW-DF2": [-22.0, -20.1, -18.8], "optB88-vdW": [-19.1, -17.8, -16.9], "HSE06-D3(BJ)": [-21.7, -19.9, -18.6], "ωB97M-V": [-21.5, -19.8, -18.5], "spread": [2.9, 2.3, 1.9]}}, {"equation": "[CH₂O₃S]H* + RuO₄ → [CH₂O₃S]ORuO₂(OH)*, where the inhibitor's group is in square brackets", "vibrations": "calculated and estimated", "over_its_transition_state_from_the_bound_molecule": {"log10_prefactor_per_second_at_250_C": 11.6, "arrhenius_activation_energy_eV_at_250_C": {"r²SCAN+rVV10": 1.37, "rev-vdW-DF2": 1.36, "optB88-vdW": 1.43, "HSE06-D3(BJ)": 1.37, "ωB97M-V": 1.41}, "log10_rate_constant_per_second": {"r²SCAN+rVV10": [-4.8, -1.7, 0.5], "rev-vdW-DF2": [-4.6, -1.5, 0.6], "optB88-vdW": [-5.4, -2.2, 0.0], "HSE06-D3(BJ)": [-4.8, -1.7, 0.5], "ωB97M-V": [-5.3, -2.0, 0.1], "spread": [0.8, 0.7, 0.6]}}, "log10_reverse_rate_constant_per_second": {"r²SCAN+rVV10": [-6.7, -3.1, -0.6], "rev-vdW-DF2": [-4.4, -1.2, 1.0], "optB88-vdW": [-4.8, -1.6, 0.7], "HSE06-D3(BJ)": [-15.0, -9.8, -6.2], "ωB97M-V": [-22.0, -15.5, -11.0], "spread": [17.6, 14.3, 12.0]}, "log10_chance_that_a_colliding_molecule_reacts_before_it_leaves": {"r²SCAN+rVV10": [-14.2, -12.3, -11.0], "rev-vdW-DF2": [-15.6, -13.4, -12.9], "optB88-vdW": [-14.2, -12.2, -11.6], "HSE06-D3(BJ)": [-14.0, -12.1, -10.7], "ωB97M-V": [-15.0, -12.9, -11.4], "spread": [1.6, 1.3, 2.2]}, "log10_rate_per_site_per_second_if_it_were_the_only_reaction": {"r²SCAN+rVV10": [-9.9, -8.0, -6.8], "rev-vdW-DF2": [-11.3, -9.2, -8.6], "optB88-vdW": [-9.9, -8.0, -7.4], "HSE06-D3(BJ)": [-9.7, -7.8, -6.5], "ωB97M-V": [-10.7, -8.7, -7.2], "spread": [1.6, 1.4, 2.1]}}]}, "notes_on_the_results": {"doubts": ["D3's coefficients for Ru switch near these structures, by a step of about 0.10 eV for each such atom, so HSE06-D3(BJ)'s values are less sure."]}}, "run_times": ["annealing of the layer with the learned potential PET-MAD and D3(BJ), 2 runs (125 to 131 atoms): 512 to 549 s each on 16 vCPUs (AMD EPYC).", "search for the precursor's poses on the layer with the learned potential PET-MAD and D3(BJ), 2 runs (130 to 136 atoms): 493 to 626 s each on 16 vCPUs (AMD EPYC, Intel Xeon).", "search for the precursor's reaction in the layer with the learned potential PET-MAD and D3(BJ), 4 runs (130 to 136 atoms): 1,681 to 2,469 s each on 16 vCPUs (AMD EPYC, Intel Xeon).", "r²SCAN+rVV10 relaxation of a molecule in the DFT code, with the learned potential PET-MAD choosing the steps (5 atoms): 27 s on 8 vCPUs (AMD EPYC).", "r²SCAN+rVV10 single point of a molecule in the DFT code, with a search for lower electronic states (5 atoms): 35 s on 8 vCPUs (AMD EPYC).", "r²SCAN+rVV10 relaxation, with the learned potential PET-MAD choosing the steps, 17 runs (125 to 136 atoms): 28 to 113 s each on 16 vCPUs (AMD EPYC).", "anneals by molecular dynamics, and relaxations with a learned potential, and not DFT, 9 runs (130 to 136 atoms): 63 to 172 s each on one shared H100.", "r²SCAN+rVV10 single point, with a search for lower electronic states, 12 runs (125 to 136 atoms): 67 to 288 s each on 16 vCPUs (AMD EPYC).", "r²SCAN+rVV10 search for a saddle in the DFT code, with the learned potential PET-MAD choosing the steps, 7 runs (130 to 136 atoms): 120 to 225 s each on 16 vCPUs (AMD EPYC).", "rev-vdW-DF2 single point, with a search for lower electronic states, 2 runs (125 to 131 atoms): 61 s each on 16 vCPUs (AMD EPYC).", "optB88-vdW single point, with a search for lower electronic states, 2 runs (125 to 131 atoms): 69 to 82 s each on 16 vCPUs (AMD EPYC).", "HSE06-D3(BJ) single point, with a search for lower electronic states, 2 runs (125 to 131 atoms): 14 to 17 s each on one H200.", "rev-vdW-DF2 single point of a molecule in the DFT code, with a search for lower electronic states (5 atoms): 14 s on 8 vCPUs (AMD EPYC).", "optB88-vdW single point of a molecule in the DFT code, with a search for lower electronic states (5 atoms): 13 s on 8 vCPUs (AMD EPYC).", "HSE06-D3(BJ) single point of a molecule in the DFT code, with a search for lower electronic states (5 atoms): 16 s on 8 vCPUs (AMD EPYC).", "rev-vdW-DF2 single points on 5 structures in the DFT code, with a search for lower electronic states, 2 runs (130 to 136 atoms): 437 to 529 s each on 16 vCPUs (AMD EPYC).", "optB88-vdW single points on 5 structures in the DFT code, with a search for lower electronic states, 2 runs (130 to 136 atoms): 507 to 572 s each on 16 vCPUs (AMD EPYC).", "HSE06-D3(BJ) single points on 5 structures in the DFT code, with a search for lower electronic states, 2 runs (130 to 136 atoms): 90 to 95 s each on one H200.", "r²SCAN+rVV10 force constants by finite differences in the DFT code, 4 runs (125 to 136 atoms): 251 to 902 s each on 16 vCPUs (AMD EPYC, Intel Xeon).", "r²SCAN+rVV10 force constants by finite differences in the DFT code (5 atoms): 96 s on 8 vCPUs (AMD EPYC).", "ωB97M-V single point, with a search for lower electronic states (125 atoms): 37 s on one H200.", "ωB97M-V single point of a molecule in the DFT code, with a search for lower electronic states (5 atoms): 36 s on 8 vCPUs (AMD EPYC).", "ωB97M-V single points on 5 structures in the DFT code, with a search for lower electronic states (130 atoms): 234 s on one H200."]}